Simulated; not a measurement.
{"material": "K(110) on NaTaO₃(120) (orthorhombic perovskite structure)", "family": "metal films on oxides and halides", "design": {"metal": "K(110)", "substrate": "NaTaO3(120)"}, "interface": "K(110) on NaTaO₃(120) (orthorhombic perovskite structure)", "metal_structure": "bcc", "model": "A clean film on a clean face, at 0 K. It is strained to a common cell with at least six of its atoms to a layer, and never to a smaller one or a multiple of that, even where the two lattices match, so it usually meets the face at many different sites. The work of adhesion is the work to part them, or twice the metal's surface energy if that is less. The contact angle follows from it by the Young–Dupré equation.", "method": "r²SCAN+rVV10 with PAW at 450 eV, in the DFT code. The learned potential PET-MAD searched for the face's reconstruction and the film's placing, and DFT relaxed the lowest that it found, with the ceramic's lower half held and the film's outer layers rigid. There is no dipole correction. Each material's crystal and surface energy, and an insulator's band edges, were calculated once beforehand, and aren't among this design's timed runs.", "check_against_measurements": {"summary": "The work of adhesion was compared with published wetting, mostly read at second hand (Harding 1970, Ogino 1973, Li 1992, Gladkikh 2015, and others). Nearly all is of liquid drops, whose works were divided by 0.78, the median ratio of the liquids' measured tensions to the calculated surface energies. On 46 pairs, changes were 0.73 J/m² off, against 0.84 for predicting none, but changes of substrate alone were no better than predicting none, and Fe, Co and Ni on silica came out about 1 J/m² too low. So the least change is supported only for a change of metal. A single contact angle, fitted to all pairs, does better, at 0.60. Pairs that reacted in the laboratory were left out, though some are allowed here, such as Ti on MgO. The angle was not scored, and the height and the barrier are unchecked. Three pairs that were found later, on Y₂O₃ and BaTiO₃, were missed by 0.4 to 0.6 J/m², and leave those figures nearly as they are. Only 16 of the listed crystals were compared, so the rest are unchecked, as are films of Sb, Bi and compounds.", "properties": {"work of adhesion": {"bar": "missed, with an error in a change of 0.73 J/m² where at most 0.45 was allowed, and 73% of signs right where 80% were needed", "least_change_taken_as_resolved": "0.8 J/m²"}}, "failed": {"a work of adhesion's change between two substrates": "an error in a change of 0.68 J/m², against a bar of 0.45 and 0.60 for predicting no change"}}, "warnings": ["A barrier below about 1 eV may be no barrier at all, since r²SCAN's Fermi level stops near its own conduction edge, which lies up to 0.8 eV below HSE06's.", "There is no Hubbard U, and no spin unless the metal is a magnet, so electrons that pass to the oxide's cations are poorly described."], "caution": "Some of these results are doubtful; see the notes after them.", "work_of_adhesion_J_per_m2": 0.26, "work_to_part_J_per_m2": 0.62, "work_to_part_before_sides_relax_J_per_m2": 0.96, "work_to_part_by_PET_MAD_J_per_m2": 0.66, "given_back_as_sides_relax_J_per_m2": {"film": 0.05, "ceramic": 0.29}, "contact_angle_degrees": 0, "metal_surface_energy_J_per_m2": 0.13, "ceramic_surface_energy_mean_of_both_faces_J_per_m2": 1.39, "first_layer_above_highest_ceramic_atom_angstrom": 1.54, "first_layer_to_nearest_ceramic_atom": {"K–O": {"least_angstrom": 2.59, "mean_angstrom": 2.66, "film_atoms": 8, "film_atoms_near_the_least": 8, "near_means_within_angstrom": 0.35}, "K–Na": {"least_angstrom": 3.56, "mean_angstrom": 4.07, "film_atoms": 8, "film_atoms_near_the_least": 4, "near_means_within_angstrom": 0.35}, "K–Ta": {"least_angstrom": 3.71, "mean_angstrom": 3.98, "film_atoms": 8, "film_atoms_near_the_least": 4, "near_means_within_angstrom": 0.35}}, "in_the_top_angstrom_of_a_cell_of_the_bare_face": "2 O and 2 Na", "area_angstrom2": 146.3, "film_principal_strains": [-0.0125, -0.0683], "angle_as_laid_between_film_shortest_in_plane_bond_and_face_shortest_repeat_degrees": 22.4, "k_mesh": [3, 2, 1], "electron_barrier_with_HSE06_edges_eV": -0.43, "ceramic_HSE06_gap_on_its_mesh_eV": 4.28, "barrier_range_over_the_middle_atoms_eV": 0.97, "barrier_definition": "The bulk's HSE06 conduction edge, lined up on the electrostatic potential at the slab's middle atoms, less the slab's r²SCAN+rVV10 Fermi level. The range is the span of those atoms' line-ups. That span is between single sites of a thin, relaxed slab, and isn't the mean's error. In 173 test designs the innermost atoms alone moved the mean by at most about 0.25 eV.", "bulk_HSE06_and_r2SCAN_edges_seconds_on_16_CPUs": 293, "crystals": ["NaTaO₃ is indexed in Pnma, with a = 5.504 Å, b = 7.742 Å, c = 5.435 Å, as DFT relaxed it. It started from the Crystallography Open Database's entry 2310716, which PET-MAD relaxed first."], "structure_relaxed_by_PET_MAD": {"cell_angstrom": [[0.0, 10.87, 0.0], [-13.458, 0.0, 0.0], [0.0, 0.0, 34.573]], "elements": ["O", "O", "O", "O", "Na", "Na", "O", "O", "Ta", "Ta", "Ta", "Ta", "O", "O", "Na", "Na", "O", "O", "O", "O", "O", "O", "O", "O", "Na", "Na", "O", "O", "Ta", "Ta", "Ta", "Ta", "O", "O", "Na", "Na", "O", "O", "O", "O", "O", "O", "O", "O", "Na", "Na", "O", "O", "Ta", "Ta", "Ta", "Ta", "O", "O", "Na", "Na", "O", "O", "O", "O", "O", "O", "O", "O", "Na", "Na", "O", "O", "Ta", "Ta", "Ta", "Ta", "O", "O", "Na", "Na", "O", "O", "O", "O", "O", "O", "O", "O", "Na", "Na", "O", "O", "Ta", "Ta", "Ta", "Ta", "O", "O", "Na", "Na", "O", "O", "O", "O", "O", "O", "O", "O", "Na", "Na", "O", "O", "Ta", "Ta", "Ta", "Ta", "O", "O", "Na", "Na", "O", "O", "O", "O", "K", "K", "K", "K", "K", "K", "K", "K", "K", "K", "K", "K", "K", "K", "K", "K", "K", "K", "K", "K", "K", "K", "K", "K", "K", "K", "K", "K", "K", "K", "K", "K"], "positions_angstrom": [[-0.742, 2.778, 5.554], [-0.742, 8.213, 5.554], [-7.505, 2.394, 5.5], [-7.505, 7.829, 5.5], [-2.934, 2.764, 6.199], [-2.934, 8.198, 6.199], [-9.87, 4.863, 6.743], [-9.87, 10.298, 6.743], [-6.6, 2.755, 6.979], [-6.6, 8.19, 6.979], [-13.196, 2.761, 7.012], [-13.196, 8.196, 7.012], [-3.122, 0.544, 6.775], [-3.122, 5.979, 6.775], [-9.676, 2.643, 6.118], [-9.676, 8.078, 6.118], [-5.266, 4.085, 6.868], [-5.266, 9.519, 6.868], [-11.685, 1.618, 7.057], [-11.685, 7.053, 7.057], [-12.685, 4.512, 7.476], [-12.685, 9.947, 7.476], [-5.806, 1.216, 7.7], [-5.806, 6.651, 7.7], [-1.227, 5.45, 8.257], [-1.227, 0.015, 8.257], [-7.878, 3.179, 8.258], [-7.878, 8.614, 8.258], [-4.254, 10.84, 8.034], [-4.254, 5.406, 8.034], [-10.954, 10.839, 8.044], [-10.954, 5.404, 8.044], [-0.876, 2.278, 8.396], [-0.876, 7.713, 8.396], [-7.748, 0.028, 8.475], [-7.748, 5.463, 8.475], [-3.192, 3.898, 8.657], [-3.192, 9.332, 8.657], [-9.702, 1.158, 8.953], [-9.702, 6.592, 8.953], [-10.445, 3.878, 9.247], [-10.445, 9.313, 9.247], [-3.39, 1.219, 9.373], [-3.39, 6.654, 9.373], [-12.334, 2.703, 10.043], [-12.334, 8.138, 10.043], [-5.603, 4.974, 9.793], [-5.603, 10.409, 9.793], [-2.276, 2.718, 9.986], [-2.276, 8.153, 9.986], [-9.039, 2.717, 9.982], [-9.039, 8.152, 9.982], [-12.241, 0.422, 9.888], [-12.241, 5.857, 9.888], [-5.39, 2.648, 10.107], [-5.39, 8.083, 10.107], [-1.087, 4.294, 10.298], [-1.087, 9.729, 10.298], [-7.465, 1.576, 10.545], [-7.465, 7.011, 10.545], [-8.127, 4.283, 10.845], [-8.126, 9.715, 10.853], [-1.119, 1.528, 11.038], [-1.114, 6.969, 11.04], [-10.221, 5.394, 11.191], [-10.224, 10.829, 11.19], [-3.342, 3.131, 11.502], [-3.338, 8.562, 11.509], [-13.346, 0.014, 11.302], [-13.348, 5.453, 11.303], [-6.593, 10.866, 11.306], [-6.594, 5.428, 11.304], [-9.981, 2.289, 11.588], [-9.991, 7.713, 11.576], [-3.322, 10.857, 11.276], [-3.322, 5.424, 11.279], [-12.181, 3.977, 12.026], [-12.188, 9.405, 12.024], [-5.194, 1.183, 12.162], [-5.202, 6.62, 12.176], [-5.865, 3.94, 12.444], [-5.854, 9.385, 12.45], [-12.392, 1.215, 12.611], [-12.402, 6.648, 12.63], [-7.856, 2.746, 12.783], [-7.843, 8.166, 12.765], [-1.155, 5.03, 13.058], [-1.145, 10.46, 13.071], [-11.343, 2.688, 13.26], [-11.342, 8.121, 13.259], [-4.614, 2.701, 13.257], [-4.608, 8.145, 13.266], [-7.735, 0.472, 13.135], [-7.753, 5.885, 13.127], [-0.956, 2.754, 12.946], [-0.965, 8.178, 12.979], [-9.755, 3.858, 13.807], [-9.739, 9.296, 13.743], [-2.873, 1.804, 13.941], [-2.888, 7.226, 13.969], [-3.818, 4.363, 14.259], [-3.799, 9.803, 14.288], [-10.373, 1.266, 14.478], [-10.351, 6.72, 14.473], [-5.871, 5.442, 14.524], [-5.882, 10.855, 14.583], [-12.481, 3.149, 14.615], [-12.447, 8.607, 14.634], [-9.005, 0.005, 14.392], [-8.997, 5.443, 14.418], [-2.328, 0.078, 14.395], [-2.341, 5.488, 14.392], [-5.656, 2.271, 14.684], [-5.669, 7.719, 14.678], [-12.586, 0.032, 14.649], [-12.592, 5.445, 14.666], [-8.04, 5.239, 15.967], [-8.086, 10.598, 15.946], [-1.37, 0.096, 15.956], [-1.4, 5.389, 15.957], [-3.229, 10.668, 18.058], [-3.147, 5.891, 18.065], [-6.569, 2.945, 17.106], [-7.069, 8.169, 16.873], [-9.947, 5.202, 18.07], [-9.843, 0.424, 18.021], [-13.283, 8.372, 17.172], [-0.444, 2.834, 16.832], [-0.055, 0.618, 21.116], [-2.694, 8.116, 21.797], [-3.886, 2.933, 21.532], [-6.515, 10.423, 21.119], [-6.794, 6.049, 21.158], [-9.42, 2.657, 21.783], [-10.619, 8.364, 21.537], [-13.249, 4.986, 21.135], [-3.234, 10.825, 25.324], [-4.916, 6.749, 25.324], [-6.598, 2.673, 25.324], [-8.28, 9.466, 25.324], [-9.963, 5.39, 25.324], [-11.645, 1.314, 25.324], [-13.327, 8.108, 25.324], [-1.552, 4.032, 25.324], [-0.71, 0.635, 29.073], [-2.393, 7.428, 29.073], [-4.075, 3.352, 29.073], [-5.757, 10.146, 29.073], [-7.439, 6.07, 29.073], [-9.122, 1.994, 29.073], [-10.804, 8.787, 29.073], [-12.486, 4.711, 29.073]]}, "structure_relaxed_by_DFT": {"cell_angstrom": [[0.0, 10.87, 0.0], [-13.458, 0.0, 0.0], [0.0, 0.0, 34.573]], "elements": ["O", "O", "O", "O", "Na", "Na", "O", "O", "Ta", "Ta", "Ta", "Ta", "O", "O", "Na", "Na", "O", "O", "O", "O", "O", "O", "O", "O", "Na", "Na", "O", "O", "Ta", "Ta", "Ta", "Ta", "O", "O", "Na", "Na", "O", "O", "O", "O", "O", "O", "O", "O", "Na", "Na", "O", "O", "Ta", "Ta", "Ta", "Ta", "O", "O", "Na", "Na", "O", "O", "O", "O", "O", "O", "O", "O", "Na", "Na", "O", "O", "Ta", "Ta", "Ta", "Ta", "O", "O", "Na", "Na", "O", "O", "O", "O", "O", "O", "O", "O", "Na", "Na", "O", "O", "Ta", "Ta", "Ta", "Ta", "O", "O", "Na", "Na", "O", "O", "O", "O", "O", "O", "O", "O", "Na", "Na", "O", "O", "Ta", "Ta", "Ta", "Ta", "O", "O", "Na", "Na", "O", "O", "O", "O", "K", "K", "K", "K", "K", "K", "K", "K", "K", "K", "K", "K", "K", "K", "K", "K", "K", "K", "K", "K", "K", "K", "K", "K", "K", "K", "K", "K", "K", "K", "K", "K"], "positions_angstrom": [[-0.742, 2.778, 5.554], [-0.742, 8.213, 5.554], [-7.505, 2.394, 5.5], [-7.505, 7.829, 5.5], [-2.934, 2.764, 6.199], [-2.934, 8.198, 6.199], [-9.87, 4.863, 6.743], [-9.87, 10.298, 6.743], [-6.6, 2.755, 6.979], [-6.6, 8.19, 6.979], [-13.196, 2.761, 7.012], [-13.196, 8.196, 7.012], [-3.122, 0.544, 6.775], [-3.122, 5.979, 6.775], [-9.676, 2.643, 6.118], [-9.676, 8.078, 6.118], [-5.266, 4.085, 6.868], [-5.266, 9.519, 6.868], [-11.685, 1.618, 7.057], [-11.685, 7.053, 7.057], [-12.685, 4.512, 7.476], [-12.685, 9.947, 7.476], [-5.806, 1.216, 7.7], [-5.806, 6.651, 7.7], [-1.227, 5.45, 8.257], [-1.227, 0.015, 8.257], [-7.878, 3.179, 8.258], [-7.878, 8.614, 8.258], [-4.254, 10.84, 8.034], [-4.254, 5.406, 8.034], [-10.954, 10.839, 8.044], [-10.954, 5.404, 8.044], [-0.876, 2.278, 8.396], [-0.876, 7.713, 8.396], [-7.748, 0.028, 8.475], [-7.748, 5.463, 8.475], [-3.192, 3.898, 8.657], [-3.192, 9.332, 8.657], [-9.702, 1.158, 8.953], [-9.702, 6.592, 8.953], [-10.445, 3.878, 9.247], [-10.445, 9.313, 9.247], [-3.39, 1.219, 9.373], [-3.39, 6.654, 9.373], [-12.334, 2.703, 10.043], [-12.334, 8.138, 10.043], [-5.603, 4.974, 9.793], [-5.603, 10.409, 9.793], [-2.276, 2.718, 9.986], [-2.276, 8.153, 9.986], [-9.039, 2.717, 9.982], [-9.039, 8.152, 9.982], [-12.241, 0.422, 9.888], [-12.241, 5.857, 9.888], [-5.39, 2.648, 10.107], [-5.39, 8.083, 10.107], [-1.087, 4.294, 10.298], [-1.087, 9.729, 10.298], [-7.465, 1.576, 10.545], [-7.465, 7.011, 10.545], [-8.141, 4.287, 10.828], [-8.142, 9.72, 10.834], [-1.144, 1.514, 11.022], [-1.142, 6.952, 11.023], [-10.221, 5.376, 11.178], [-10.225, 10.815, 11.18], [-3.358, 3.147, 11.478], [-3.357, 8.576, 11.483], [-13.338, 0.018, 11.308], [-13.338, 5.455, 11.311], [-6.586, 10.864, 11.311], [-6.587, 5.426, 11.308], [-9.998, 2.277, 11.568], [-10.01, 7.693, 11.552], [-3.274, 10.862, 11.264], [-3.272, 5.433, 11.272], [-12.204, 3.966, 12.016], [-12.209, 9.39, 11.992], [-5.172, 1.183, 12.13], [-5.188, 6.616, 12.157], [-5.888, 3.912, 12.428], [-5.878, 9.356, 12.421], [-12.404, 1.224, 12.6], [-12.426, 6.662, 12.63], [-7.866, 2.753, 12.755], [-7.85, 8.172, 12.739], [-1.15, 5.024, 13.065], [-1.132, 10.46, 13.072], [-11.348, 2.688, 13.263], [-11.347, 8.131, 13.244], [-4.614, 2.698, 13.232], [-4.613, 8.149, 13.244], [-7.687, 0.487, 13.131], [-7.714, 5.898, 13.128], [-0.92, 2.764, 12.915], [-0.931, 8.192, 12.942], [-9.79, 3.947, 13.724], [-9.771, 9.392, 13.625], [-2.845, 1.812, 13.893], [-2.867, 7.236, 13.916], [-3.817, 4.381, 14.219], [-3.804, 9.826, 14.237], [-10.326, 1.32, 14.466], [-10.306, 6.785, 14.45], [-5.848, 5.467, 14.515], [-5.875, 10.849, 14.618], [-12.511, 3.12, 14.608], [-12.457, 8.631, 14.609], [-8.983, 0.031, 14.364], [-8.983, 5.48, 14.4], [-2.33, 0.087, 14.379], [-2.344, 5.506, 14.381], [-5.65, 2.257, 14.659], [-5.682, 7.739, 14.656], [-12.584, 0.044, 14.651], [-12.599, 5.413, 14.659], [-8.061, 5.25, 15.962], [-8.099, 10.554, 15.919], [-1.4, 0.088, 15.95], [-1.41, 5.436, 15.947], [-3.077, 10.684, 18.07], [-2.916, 5.723, 18.154], [-6.568, 2.994, 16.989], [-7.067, 8.128, 16.855], [-9.753, 5.3, 18.096], [-9.66, 0.323, 18.003], [-13.403, 8.372, 17.01], [-0.475, 2.814, 16.817], [-0.039, 0.651, 21.24], [-2.562, 8.014, 21.758], [-3.845, 2.966, 21.489], [-6.306, 10.354, 21.226], [-6.775, 6.066, 21.314], [-9.292, 2.542, 21.727], [-10.578, 8.444, 21.462], [-13.009, 4.934, 21.244], [-3.235, 10.842, 25.317], [-4.917, 6.766, 25.317], [-6.599, 2.69, 25.317], [-8.282, 9.484, 25.317], [-9.964, 5.408, 25.317], [-11.646, 1.332, 25.317], [-13.328, 8.125, 25.317], [-1.553, 4.049, 25.317], [-0.712, 0.652, 29.066], [-2.394, 7.446, 29.066], [-4.076, 3.37, 29.066], [-5.758, 10.163, 29.066], [-7.44, 6.087, 29.066], [-9.123, 2.011, 29.066], [-10.805, 8.804, 29.066], [-12.487, 4.728, 29.066]]}, "work_of_adhesion_is_capped": "The calculated work to part is larger than the metal's own work of cohesion, so the work of adhesion is the latter. The work to part is the interface's, and a margin of under about 0.1 J/m² doesn't settle which would break first.", "notes_on_the_results": {"known_limit": "The work to part is the strained film's, while the metal's surface energy is the unstrained one. The contact angle, the cap on the work of adhesion and any interface energy therefore mix the two, and may be biased where the strain changes the film's area by over 5%, as it does in this cell. The size of that bias wasn't calculated. The size of a negative barrier is unsure. Such a value says only that this method finds no barrier, with r²SCAN+rVV10's Fermi level above even HSE06's bulk conduction edge. Electrons can then enter the ceramic and bend its bands over 1 to 3 nm, so the value depends on the depth at which it's read, which here is the middle of a thin slab. On TiO₂ and titanates, and less so on NaTaO₃ and WO₃, a negative value may come more from the line-up than from bending, as it depends on which atoms place the edge. Which atoms place the edge correctly wasn't established.", "warnings": ["The first layer's atoms have moved sideways against one another by 1.0 Å in rms, so that layer has turned or rearranged under the rest of the film, and the results are for that structure. In PET-MAD this placing takes 0.66 J/m² to part, against a median of 0.64 for all 16."]}, "run_times": ["search of a film's placings with PET-MAD (152 atoms): 218 s on 16 vCPUs (AMD EPYC).", "r²SCAN+rVV10 relaxation of a slab, 5 runs (32 to 152 atoms): 24 to 1,442 s each on 16 vCPUs (AMD EPYC, Intel Xeon).", "r²SCAN+rVV10 levels of a slab (152 atoms): 125 s on 16 vCPUs (AMD EPYC)."]}